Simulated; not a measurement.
{"formula": "Sc3AgAl2", "space_group": "P4/mmm", "property": "relaxed structure and formation energy", "method": {"name": "r²SCAN", "program": "dft", "known_error": "On alloys and other crystals with few anions or none in our tests, it missed measured formation enthalpies by 0.05 eV per atom and volumes by 1.5% on average. Its competing phases and elements may have used any of our builds. Put on one zero, their energies agreed within 0.13 meV per atom in nine of ten, but about one magnetic run in fifty ended in another state."}, "notes": ["DFT took every step of the relaxation. No distortion of lower symmetry was looked for, except any that an order of spins or orbitals brings, so the crystal may be unstable against one.", "The hull is built from a list of measured and predicted phases of these elements, in the same method. Most of those were relaxed by a learned potential and then loosely by DFT, which in a few left the potential's cell as it was.", "In our tests the cohesive energies of 22 transition metals missed by 0.4 eV per atom on average, and a compound carries its elements' errors in proportion.", "The states at the Fermi level are averaged over about 0.1 eV.", "A label such as Sc1 counts that element's sites, in the structure's order.", "The formation energy is relative to hcp Sc (ferromagnetic in r²SCAN, unlike the real metal; the moments lower that metal by about 40 meV per Sc atom), fcc Ag and fcc Al.", "Our list of phases has no other structure of this formula, so none was compared."], "caution": "Some of these results are doubtful; see the notes after them.", "structure": {"cell": {"a": 3.273, "c": 10.957}, "sites": [["Sc", "1a", 0, 0, 0], ["Sc", "2g", 0, 0, 0.3328], ["Ag", "1d", 0.5, 0.5, 0.5], ["Al", "2h", 0.5, 0.5, 0.1682]], "relaxed_in": "r²SCAN", "before_relaxation": {"source": "a calculated one from the Alexandria database", "space_group": "P4/mmm", "cell": {"a": 3.239, "c": 11.286}, "sites": [["Sc", "1a", 0, 0, 0], ["Sc", "2g", 0, 0, 0.3311], ["Ag", "1d", 0.5, 0.5, 0.5], ["Al", "2h", 0.5, 0.5, 0.1676]]}}, "values": {"formation_energy_eV_per_atom": -0.4, "energy_above_hull_meV_per_atom": 10, "cohesive_energy_eV_per_atom": 4.09, "band_gap_eV": 0.0, "states_at_fermi_level_per_eV_per_atom": 0.67, "unenhanced_sommerfeld_coefficient_mJ_per_K2_per_mol_of_atoms": 1.58, "density_g_per_cm3": 4.2, "volume_Å3_per_atom": 19.57, "magnetic_order": "none", "dimensions_of_bonding": 3, "is_polar": false, "nearest_neighbours_Å": {"Sc–Al": 2.93, "Sc–Ag": 2.95}, "neighbours": {"Sc1": "8 Al at 2.96 Å and 6 Sc (4 at 3.27 and 2 at 3.65 Å)", "Sc2": "4 Al at 2.93 Å, 4 Ag at 2.95 Å and 6 Sc (4 at 3.27, 1 at 3.65 and 1 at 3.66 Å)", "Ag": "8 Sc at 2.95 Å and 4 Ag at 3.27 Å", "Al": "8 Sc (4 at 2.93 and 4 at 2.96 Å) and 4 Al at 3.27 Å"}, "shortest_distances_of_other_pairs_Å": {"Ag–Al": 3.64}, "lowest_mixture_of_other_formulas": [{"formula": "Sc3Ag2Al", "space_group": "Cmmm", "share_of_atoms": 0.5, "formation_energy_eV_per_atom": -0.342, "structure_is_by_analogy": true}, {"formula": "ScAl", "space_group": "Pbam", "share_of_atoms": 0.5, "formation_energy_eV_per_atom": -0.479, "structure_is_from": "OQMD"}], "energy_above_that_mixture_meV_per_atom": 10}, "notes_on_the_results": {"notes": ["Started from a learned potential's guess instead, DFT relaxes the crystal into another form, which isn't clearly lower.", "No lower state came from starting with parallel or opposed spins. The relaxation ended with a net 0.07 μB in its cell of 6 atoms, which counts as only a trace, so the final run had no spin."]}, "run_times": {"relaxation_and_ground_state": ["The learned potential PET-MAD, first guess at the structure, which DFT may not use (6 atoms): 11 s on 4 vCPUs (AMD EPYC).", "r²SCAN single point, 25 runs: from 5 s (6 atoms, 384 k-points, light settings) to 86 s (12 atoms, 196 k-points, spin-polarised, light settings) on 4 vCPUs (AMD EPYC), summing to 6.8 min.", "r²SCAN single point (12 atoms, 192 k-points, spin-polarised, light settings): 17 s on 16 vCPUs (AMD EPYC).", "r²SCAN relaxation, 6 runs (6 atoms): from 8 s (726 k-points, 6 steps) to 21 s (324 k-points, spin-polarised, 7 steps) on 16 vCPUs (AMD EPYC), summing to 89 s.", "r²SCAN relaxation (6 atoms, 144 k-points, spin-polarised, 4 steps): 16 s on 4 vCPUs (AMD EPYC).", "r²SCAN single point with band energies (6 atoms, 392 k-points, bands at 198 k-points): 13 s on 4 vCPUs (AMD EPYC).", "Together these used 58 vCPU-minutes."]}}